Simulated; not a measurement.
{"formula": "Nd2HgO4", "space_group": "C2/m", "property": "surface energy and band edges", "of": {"face": "(3 1 1)", "termination": "NdO, with O at 0.20 Å beneath it as cut"}, "method": {"name": "r²SCAN on a slab, with HSE06 for the band edges that are marked so", "program": "our DFT code", "known_error": "In our tests on ten faces, ionisation energies were on average 0.4 eV off in HSE06 and 0.8 in r²SCAN, and up to 1.1 and 1.7 too low (MgO), and seven faces' affinities 0.3 and 0.4 eV off on average, and up to 0.9 and 1.2; the surface energy is untested."}, "notes": ["The band edges are the crystal's own, and leave out the face's states in the gap.", "The cut breaks 12.3 Nd–O (2.32 to 2.56 Å) bonds per nm², for the two new faces together.", "The band edges leave out the 4f levels of Nd, which may really lie in the gap and set the ionisation energy or the affinity.", "The slab is bare and stoichiometric. A learned potential (PET-OMat) chose its cut and starting positions, from which r²SCAN relaxed it, with its middle held. A reconstruction may have been missed.", "The values leave out spin–orbit coupling.", "The remaining notes are on the crystal's structure and ground state.", "Nd is calculated as trivalent, with its 4f electrons held in the core, so their moment and levels are left out. Its PAW file is pslibrary's, regenerated with an added f projector that was set by agreement with VASP.", "The gap in r²SCAN is usually too narrow, but the 4f levels that are left out, above all Pr's and Tb's, can really lie inside a wide gap, and make the real one narrower still.", "The ground state's values with spin–orbit coupling are our DFT code's without it, plus the changes that VASP finds in r²SCAN, since our DFT code can't add it with our PAW files that hold 4f electrons in the core."], "structure": {"cell": {"a": 13.905, "b": 3.819, "c": 10.279, "beta": 121.03}, "sites": [["Nd", "4i", 0.1198, 0, 0.4588], ["Nd", "4i", 0.3406, 0, 0.2007], ["Hg", "4i", 0.3852, 0, 0.8388], ["O", "4i", 0.0805, 0, 0.6541], ["O", "4i", 0.2706, 0, 0.3883], ["O", "4i", 0.2974, 0, 0.9417], ["O", "4i", 0.4632, 0, 0.7231]], "relaxed_in": "r²SCAN", "starting_structure": "a calculated one from the Materials Project", "slab": {"atoms": 112, "thickness_A": 19.2, "surface_cell": {"a": 9.01, "b": 10.97, "gamma": 81.3}}}, "values": {"surface_energy_J_per_m2": 0.87, "ionisation_energy_eV": 5.18, "electron_affinity_eV": 2.39, "ionisation_energy_hse06_eV": 5.76, "electron_affinity_hse06_eV": 2.0, "gap_at_face_eV": 2.53, "filled_surface_states_above_valence_top_eV": 0.26, "tensile_surface_stress_averaged_over_directions_N_per_m": 0.4, "outer_atoms_move_out_from_slab_middle_A": {"O": {"least": -0.29, "greatest": -0.01}, "Nd": -0.26}}, "ground_state": {"method": "r²SCAN", "program": "our DFT code", "energy_above_hull_meV_per_atom": 0, "magnetic_order_without_4f_moments": "none"}, "notes_on_the_results": {"notes": ["Another cut of this face gives 0.9 J/m²."]}, "run_times": {"this_property": ["The learned potential PET-OMat, first guess at the structure, which DFT may not use (14 atoms): 15 s on 4 vCPUs (AMD EPYC).", "The learned potential PET-OMat, screening and relaxations of candidate slabs, 3 runs (at most 128 atoms): from 53 s (1 face) to 7.9 min (17 faces) on 16 vCPUs, summing to 9.8 min.", "Our DFT code, r²SCAN relaxation in a fixed cell, 2 runs (28 atoms, cell with vacuum, 6 steps): 81 s (15 k-points) and 82 s (10 k-points) on 4 vCPUs (Intel Xeon).", "Our DFT code, r²SCAN relaxation in a fixed cell, 6 runs (cell with vacuum): from 33 s (42 atoms, 10 k-points, 6 steps) to 1.7 min (112 atoms, 4 k-points, 6 steps) on 16 vCPUs (Intel Xeon), summing to 6.6 min.", "Our DFT code, r²SCAN single point, 7 runs: from 15 s (14 atoms, 60 k-points) to 74 s (28 atoms, 12 k-points, cell with vacuum) on 4 vCPUs (Intel Xeon), summing to 4.7 min.", "Our DFT code, r²SCAN single point, 8 runs (cell with vacuum): from 28 s (70 atoms, 4 k-points) to 1.9 min (112 atoms, 6 k-points) on 16 vCPUs (Intel Xeon), summing to 7.9 min.", "Our DFT code, r²SCAN single point with band energies, 4 runs (cell with vacuum): from 33 s (42 atoms, 12 k-points, bands at 21 k-points) to 4.9 min (112 atoms, 6 k-points, bands at 14 k-points) on 16 vCPUs (Intel Xeon), summing to 9.8 min.", "Our DFT code, r²SCAN single point with band energies, 2 runs (14 atoms, bands at 1 k-point): 19 s (36 k-points) and 23 s (54 k-points) on 4 vCPUs (Intel Xeon).", "Our DFT code, HSE06 single point with band energies (14 atoms, 54 k-points, bands at 3 k-points): 3.0 min on 16 vCPUs (Intel Xeon).", "Our DFT code, HSE06 single point, 2 runs (28 atoms, 8 k-points, cell with vacuum): 6.2 to 9.3 min each on 16 vCPUs (Intel Xeon).", "Our DFT code, HSE06 single point, 2 runs (70 atoms, 4 k-points, cell with vacuum): 3.6 to 3.9 h each on 32 vCPUs (Intel Xeon).", "Together these used 254 vCPU-hours.", "These runs were for 4 cuts of its faces together."]}}